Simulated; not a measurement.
{"formula": "Hf3Au5", "space_group": "P4/mmm", "property": "Bader charges", "method": {"name": "r²SCAN, with Bader's analysis of the density", "program": "our DFT code", "known_error": "In our tests on over 100 crystals, our DFT code's and VASP's mean charges of an element differed by 0.01 e in the median, and by about 0.3 e at most, in perchlorates, where our DFT code's match a calculation with all the electrons."}, "notes": ["Sites are numbered by element in the order of the structure's list, and are given only where an element's atoms differ by 0.05 e or more.", "A Bader charge is not an oxidation state: in a salt it's usually smaller, and in an alloy it also counts how the atoms share the space.", "Our own script averages the atoms' charges, and gives any maximum of the density on a bond between two like atoms of a non-metal or metalloid to those atoms.", "Electrons between the atoms, as in an electride, count as an atom's unless the density has a maximum there.", "The values leave out spin–orbit coupling."], "caution": "The crystal's structure or ground state is in some doubt; see the notes after the results.", "structure": {"cell": {"a": 3.524, "c": 12.004}, "sites": [["Hf", "1a", 0, 0, 0], ["Hf", "2h", 0.5, 0.5, 0.3647], ["Au", "1b", 0, 0, 0.5], ["Au", "2g", 0, 0, 0.2451], ["Au", "2h", 0.5, 0.5, 0.121]], "relaxed_in": "r²SCAN", "starting_structure": "a calculated one from the Alexandria database"}, "values": {"mean_charges_e": {"Hf": 1.8, "Au": -1.08}, "charges_of_unlike_sites_e": {"Hf1": 1.88, "Hf2": 1.76, "Au1": -1.53, "Au2": -0.99, "Au3": -0.95}, "mean_basin_volumes_Å3": {"Hf": 13.5, "Au": 21.7}}, "ground_state": {"method": "r²SCAN", "program": "our DFT code", "energy_above_hull_meV_per_atom": 35, "magnetic_order": "ferromagnetic", "kind_of_order_is_decided_in_this_method": false}, "notes_on_the_results": {"notes": ["The remaining notes are on the crystal's structure and ground state.", "The magnetic order is undecided, since the lowest states are too close to rank with confidence. DFT often gives a metal weak moments that the real one lacks, so this one's may not be real.", "The moments vanish in a run with spin–orbit coupling, so the magnetic order that is given may exist only without it."]}, "run_times": {"this_property": ["Our DFT code, r²SCAN single point with Bader charges (8 atoms, 588 k-points, spin-polarised): 2.3 min on 4 vCPUs (AMD EPYC)."]}}